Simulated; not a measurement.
{"subject": "InGaZnO₄ with Sc on 6.25% of the Zn sites (7.7×10²⁰ cm⁻³)", "series": ["Dopants on 6.25% of the Zn sites of InGaZnO₄ (7.7×10²⁰ cm⁻³)", "Sc on Zn in InGaZnO₄"], "host": {"name": "InGaZnO₄", "space_group": "R3m", "conventional_vectors_ang": {"a": [-1.655, 2.867, 0.0], "b": [3.311, 0.0, 0.0], "c": [0.0, 0.0, -25.765]}, "about": "Its lattice was relaxed beforehand in our DFT code, with r²SCAN. It's a crystal with its Ga and Zn in separate layers. Real IGZO has those mixed, and in transistors is mostly amorphous.", "conduction_edge_at": "Γ", "valence_edge_at": "0.33 of the way from Γ to Z"}, "cell": {"about": "One neutral dopant in a periodic cell with the undoped lattice, so the dopants form an ordered array, all of them substitutional, with no pairs, clusters or compensating defects. It doesn't show whether so much can be dissolved, or how much of it would be active in a real sample. In particular, one neutral dopant can't form a negative DX centre by taking another's electron.", "formula": "Zn15In16Ga16O64Sc", "nearest_dopants_apart_ang": 11.5, "vectors_ang": [[-6.621, 3.823, 8.588], [6.621, 3.823, 8.588], [0.0, 7.646, -8.588]]}, "structure": {"method": "r²SCAN in VASP 6.6.1 (our patched build), on a k-mesh of 3×3×3, through Γ, with our own optimiser. PBEsol first relaxed 6 starts with no symmetry in a cell of 63 atoms: the dopant on its site, with its neighbours moved out or in, with a bond broken in either of two ways, and shaken. r²SCAN then relaxed the lowest few there, each with the symmetry that it nearly had, and the best once more with no symmetry and a bond stretched. The lowest, and up to three others that might be lower at this concentration, were then relaxed in this cell. A form with less symmetry is taken only if it's lower by about 0.03 eV. In r²SCAN, a dopant whose valence differs from the replaced atom's began with a moment, and unless one is given lost it, or was lower without it. A hybrid's own relaxation, which wasn't run, might trap a carrier that this leaves free.", "site": "Zn site, beside 4 O", "point_group": "3m", "keeps_the_site's_symmetry": true, "dopant's_move_ang": 0.06, "bonds_ang": ["O 2.010", "O 2.010", "O 2.010", "O 2.012"], "the_replaced_atom's_bonds_ang": ["O 1.969", "O 1.993", "O 1.993", "O 1.993"], "atoms_near_the_dopant_ang": ["Sc 0.000 0.000 0.000", "O 1.691 -0.976 0.478", "O -1.691 -0.976 0.478", "O 0.000 1.953 0.478", "O 0.000 0.000 -2.012", "O 0.000 0.000 2.311", "Ga 1.678 -0.969 2.511", "Ga -1.679 -0.969 2.511", "Ga 0.000 1.938 2.511", "Zn 1.689 2.911 -0.076", "Zn -1.677 -2.918 -0.076", "Zn -1.689 2.911 -0.076", "Zn -3.366 0.007 -0.076", "Zn 1.677 -2.918 -0.076", "Zn 3.366 0.007 -0.076", "In 1.667 -0.963 -3.127", "In -1.667 -0.963 -3.127", "In 0.000 1.925 -3.127", "O 0.000 -3.820 0.495", "O 3.309 1.910 0.495", "O -3.309 1.910 0.495", "O 1.648 2.858 -2.037", "O -1.652 -2.856 -2.037", "O -1.648 2.858 -2.037", "O -3.299 -0.002 -2.037", "O 1.651 -2.856 -2.037", "O 3.299 -0.002 -2.037", "O -1.659 -2.863 2.441", "O 1.650 2.868 2.441", "O -3.308 -0.005 2.441", "O -1.650 2.868 2.441", "O 1.658 -2.863 2.441", "O 3.308 -0.005 2.441"]}, "lattice_strain": {"method": "r²SCAN in VASP 6.6.1 (our patched build): the doped cell's stress, less the undoped cell's and corrected for the plane waves' cutoff and the forces left on its atoms, over the host's stiffness. This is the strain that would free the cell, to first order, averaged over the dopant's orientations. It includes the free carriers' own effect. The bands below are at the undoped lattice, and the gap's further change is the undoped host's under this strain, in r²SCAN.", "known_error": "Against measured lattices, for 17 dopants in Si, Ge, diamond, GaAs, GaSb and two oxides, the median error in the strain over the dopants' density was 0.25 Å³, or 9%, with every sign right, which passed our check. In those oxides, Nb's in SrTiO₃ was 1% too large, and Sn's in In₂O₃ 37% too small. It has no layered host.", "mean_linear_strain_percent": 0.208, "by_axis_percent": {"across c": 0.188, "along c": 0.249}, "linear_strain_over_the_dopants'_density_ang3": 2.72, "gap's_further_change_eV": -0.025}, "bands": {"method": "Each method is a self-consistent run in VASP 6.6.1 (our patched build) on the structure above, with a Gaussian smearing of 0.08 eV and no spin–orbit coupling. Our own script unfolds its orbitals by projecting them on the host's Bloch states. A doped cell's band edge is where most of the weight of the host's edge state has gone, so the dopant's own states may lie in the gap beyond it. Where the dopant splits degenerate states, an edge or valley is the mean of those that fold onto one k-point of the cell. Changes are from the same cell with no dopant, and an edge's own shift is against the mean potential at the cores of the host's atoms beyond the dopant's neighbours. A share on an atom is that of the weight within all the atoms' spheres. Carriers count as free where over half of their orbital (or 35%, if that gives a whole number of them) lies on the host's few states nearest the edge, or nearly all on its nearest dozen, and the edge itself holds some. Two filled orbitals that share one such state evenly count as one. The plane waves reach 430 eV, with the PAW files Ga_d_GW, In_d_GW, O_GW, Sc_sv and Zn_GW. The undoped host's Fermi surface for that many carriers comes from fine k-meshes of its primitive cell, in the same method, at 0 K, and gives the rigid bands' values. The unfolded band's shift and slope at one pair of k-points then give the values with the dopant, and those with the same carriers in a uniform background in its place. Those points lie away from the array's Bragg planes, on HSE06's surface for the nearest of 0.5, 1, 2 or 3 carriers in the cell. An ordered array also slows an orbital just by mixing in the host's states that it folds nearby, as a random alloy wouldn't. So the slope is divided by that which the same mixture of up to 14 of the nearest would have in the rigid bands. The Fermi level and the edges keep the array's repulsion between those states, except among nearly level ones, whose mean is taken. The optical mass is ne²/ε₀ωp², with ωp unscreened, so a measured plasma edge lies lower by about √ε∞. It has no enhancement by phonons. None of these functionals has the carriers' dynamical screening, which narrows a real doped crystal's gap, and only the hybrid has part of their exchange. The absorption edge is the lowest vertical transition that the carriers don't block, whether or not it's allowed, with no excitons or band tails. The band that holds no carriers is taken to shift as its edge does. The array folds host states near the conduction edge onto each other, and the dopant's self-consistent potential mixes them. The scattering potential is the root-mean-square matrix element between those that first become nearly level, about 1.09 eV from the edge and 0.60 Å⁻¹ apart, times the cell's volume. Where a second band is nearly level at the same wavevector, the mean includes the element with it too, which may be zero by symmetry. In the Born approximation the rate of scattering between them goes as its square. It isn't a mobility, and says nothing of scattering between other states. It's left out where the dopant mixes them strongly with further levels. Levels are from the doped cell's valence edge, and their ranges are over the k-points that were run. The dopant's own are the states with over a quarter of their weight on it, within the energies that were looked at.", "known_error": "The masses missed our check against measured plasma energies: for 10 pairs of host and dopant, HSE06's median error was 32%, and the meta-GGAs' 19 to 34%. In HSE06, Mo in In₂O₃ got no mass, and counts as a miss. P in Ge was within 1%, Sn in In₂O₃ about 10% too light, C in GaAs 45% too heavy, and Nb in SrTiO₃ 65% too light. Two labs' masses for Al in ZnO themselves differ by a factor of 1.8. The rise of the absorption edge, or of the Fermi level over the valence edge, missed our check: for 10 donors in oxides and GaN, HSE06's was always above the measured one, by a median of 0.24 eV, or 82%, and the meta-GGAs' by 0.23 to 0.29 eV. It had the right order in 39 of the 41 pairs of one lab's samples that differ by over 0.05 eV. The gap's narrowing by carriers missed our check: for Si in β-Ga₂O₃ and Zn in GaAs, HSE06 gave only about 12% of that inferred from measurements, and the meta-GGAs about 5%. In our tests on F in ZnO and Al in Si, a cutoff of 620 eV with finer grids moved the meta-GGAs' change of gap, Fermi level and mass by at most 1%. For Al in 54 atoms of Si, a finer k-mesh moved HSE06's by 3%, 1% and under 1%. The array's shape matters. For 147 dopants in two shapes of cell, scaled to one concentration, r²SCAN's change of gap differed by a median of 0.012 eV (28% of it), and for one in ten by over 0.04 eV, or more than its own size. Between two shapes of cell, for 120 donors and acceptors in r²SCAN, the dopant's effect on the Fermi level differed by a median of 0.006 eV (2% of its depth), and for one in ten by over 0.04 eV (9%). Its effect on the mass differed by under 4% of the mass for nine in ten.", "r²SCAN, a meta-GGA": {"k_mesh": "3×3×3, through Γ", "spin": "It was run without spin.", "outcome": "Each dopant gives 1 free electron to the host's conduction band, or 7.7×10²⁰ cm⁻³.", "undoped_gap_eV": 1.746, "gap_change_eV": 0.078, "conduction_edge": {"shift_eV": 0.006, "weight_kept_percent": 99, "on_the_dopant_percent": 0.4}, "valence_edge": {"shift_eV": -0.072, "weight_kept_percent": 86, "on_the_dopant_percent": 0.3}, "free_electrons": {"with_the_dopant": {"fermi_level_above_the_conduction_edge_eV": 0.981, "fermi_level_above_the_valence_edge_eV": 2.805, "absorption_edge's_rise_eV": 1.061, "optical_mass_in_electron_masses": 0.395, "unscreened_plasma_energy_eV": 1.64}, "undoped_in_a_uniform_background": {"gap_change_eV": -0.001, "fermi_level_above_the_conduction_edge_eV": 1.003, "absorption_edge's_rise_eV": 1.003, "optical_mass_in_electron_masses": 0.389, "unscreened_plasma_energy_eV": 1.65}, "undoped_with_rigid_bands": {"fermi_level_above_the_conduction_edge_eV": 1.0, "absorption_edge's_rise_eV": 1.001, "optical_mass_in_electron_masses": 0.39, "optical_mass_by_axis": {"across c": 0.388, "along c": 0.394}, "unscreened_plasma_energy_eV": 1.65, "states_at_the_fermi_level_per_eV_cm3": 1.5e+21}}, "band_at_the_fermi_surface": {"slope_over_the_undoped_band's": 0.99, "with_only_the_seven_nearest_put_down_to_the_array": 0.99, "with_the_array's_own_slowing": 0.99, "weight_kept_percent": 99, "on_the_dopant_percent": 0.4, "on_the_replaced_atom_when_undoped_percent": 0.5}, "scattering_potential_for_electrons_eV_ang3": 14.0, "dopant's_own_levels": [{"shell": "d", "lies": "in the conduction band", "mean_eV": 5.29, "range_eV": [5.2, 5.44], "filled_percent": 0, "on_the_dopant_percent": 50}], "energies_looked_at_eV": [-1.2, 5.3]}, "TASK, a meta-GGA made for band gaps": {"k_mesh": "3×3×3, through Γ", "spin": "It was run without spin.", "outcome": "Each dopant gives 1 free electron to the host's conduction band, or 7.7×10²⁰ cm⁻³.", "undoped_gap_eV": 2.672, "gap_change_eV": 0.054, "conduction_edge": {"shift_eV": -0.02, "weight_kept_percent": 99, "on_the_dopant_percent": 0.3}, "valence_edge": {"shift_eV": -0.074, "weight_kept_percent": 86, "on_the_dopant_percent": 0.3}, "free_electrons": {"with_the_dopant": {"fermi_level_above_the_conduction_edge_eV": 0.904, "fermi_level_above_the_valence_edge_eV": 3.63, "absorption_edge's_rise_eV": 0.961, "optical_mass_in_electron_masses": 0.406, "unscreened_plasma_energy_eV": 1.61}, "undoped_in_a_uniform_background": {"gap_change_eV": -0.023, "fermi_level_above_the_conduction_edge_eV": 0.925, "absorption_edge's_rise_eV": 0.905, "optical_mass_in_electron_masses": 0.398, "unscreened_plasma_energy_eV": 1.63}, "undoped_with_rigid_bands": {"fermi_level_above_the_conduction_edge_eV": 0.918, "absorption_edge's_rise_eV": 0.921, "optical_mass_in_electron_masses": 0.401, "optical_mass_by_axis": {"across c": 0.396, "along c": 0.413}, "unscreened_plasma_energy_eV": 1.62, "states_at_the_fermi_level_per_eV_cm3": 1.5e+21}}, "band_at_the_fermi_surface": {"slope_over_the_undoped_band's": 0.99, "with_only_the_seven_nearest_put_down_to_the_array": 0.99, "with_the_array's_own_slowing": 0.98, "weight_kept_percent": 99, "on_the_dopant_percent": 0.3, "on_the_replaced_atom_when_undoped_percent": 0.5}, "scattering_potential_for_electrons_eV_ang3": 16.0, "dopant's_own_levels": [{"shell": "d", "lies": "in the conduction band", "mean_eV": 5.82, "range_eV": [5.8, 5.88], "filled_percent": 0, "on_the_dopant_percent": 75}], "energies_looked_at_eV": [-1.1, 6.2]}, "LAK, a meta-GGA made for gaps and bonding": {"k_mesh": "3×3×3, through Γ", "spin": "It was run without spin.", "outcome": "Each dopant gives 1 free electron to the host's conduction band, or 7.7×10²⁰ cm⁻³.", "undoped_gap_eV": 1.978, "gap_change_eV": 0.084, "conduction_edge": {"shift_eV": 0.012, "weight_kept_percent": 99, "on_the_dopant_percent": 0.4}, "valence_edge": {"shift_eV": -0.072, "weight_kept_percent": 86, "on_the_dopant_percent": 0.3}, "free_electrons": {"with_the_dopant": {"fermi_level_above_the_conduction_edge_eV": 0.953, "fermi_level_above_the_valence_edge_eV": 3.015, "absorption_edge's_rise_eV": 1.039, "optical_mass_in_electron_masses": 0.399, "unscreened_plasma_energy_eV": 1.63}, "undoped_in_a_uniform_background": {"gap_change_eV": 0.01, "fermi_level_above_the_conduction_edge_eV": 0.973, "absorption_edge's_rise_eV": 0.984, "optical_mass_in_electron_masses": 0.393, "unscreened_plasma_energy_eV": 1.64}, "undoped_with_rigid_bands": {"fermi_level_above_the_conduction_edge_eV": 0.971, "absorption_edge's_rise_eV": 0.973, "optical_mass_in_electron_masses": 0.393, "optical_mass_by_axis": {"across c": 0.39, "along c": 0.399}, "unscreened_plasma_energy_eV": 1.64, "states_at_the_fermi_level_per_eV_cm3": 1.5e+21}}, "band_at_the_fermi_surface": {"slope_over_the_undoped_band's": 0.99, "with_only_the_seven_nearest_put_down_to_the_array": 0.99, "with_the_array's_own_slowing": 0.98, "weight_kept_percent": 99, "on_the_dopant_percent": 0.4, "on_the_replaced_atom_when_undoped_percent": 0.5}, "scattering_potential_for_electrons_eV_ang3": 12.0}, "no_result": {"HSE06": "It wasn't run in this cell."}, "agreement": "The methods agree on the number of free carriers. At the undoped lattice the gap widens in r²SCAN, TASK and LAK. Against the rigid bands', the optical mass changes by no more than 8% in r²SCAN, TASK and LAK."}, "run_times": ["PBEsol relaxation of a doped cell in VASP, 6 runs (63 atoms): 178 to 375 s each on 8 vCPUs (AMD EPYC, Intel Xeon).", "r²SCAN relaxation of a doped cell in VASP, 3 runs (63 to 112 atoms): 2,876 to 7,579 s each on 32 vCPUs (AMD EPYC, Intel Xeon).", "r²SCAN bands of the doped cell in VASP (112 atoms): 1,707 s on 32 vCPUs (Intel Xeon).", "r²SCAN bands of the undoped cell in VASP (112 atoms): 1,329 s on 32 vCPUs (Intel Xeon).", "r²SCAN bands of the undoped cell with carriers in a uniform background in VASP (112 atoms): 1,928 s on 32 vCPUs (AMD EPYC).", "TASK bands of the doped cell in VASP (112 atoms): 2,798 s on 32 vCPUs (AMD EPYC).", "TASK bands of the undoped cell in VASP (112 atoms): 3,031 s on 32 vCPUs (AMD EPYC).", "TASK bands of the undoped cell with carriers in a uniform background in VASP (112 atoms): 2,335 s on 32 vCPUs (AMD EPYC).", "LAK bands of the doped cell in VASP (112 atoms): 1,459 s on 32 vCPUs (AMD EPYC).", "LAK bands of the undoped cell in VASP (112 atoms): 1,080 s on 32 vCPUs (Intel Xeon).", "LAK bands of the undoped cell with carriers in a uniform background in VASP (112 atoms): 1,717 s on 32 vCPUs (AMD EPYC).", "r²SCAN stress of the doped cell in VASP (112 atoms): 2,442 s on 32 vCPUs (AMD EPYC).", "r²SCAN stress of the undoped cell in VASP (112 atoms): 1,818 s on 32 vCPUs (AMD EPYC)."]}